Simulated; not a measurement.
{"formula": "EuPdSi3", "space_group": "I4mm", "property": "magnetic ground state among collinear orders", "method": {"name": "r²SCAN", "program": "dft", "known_error": "On compounds whose moments are Eu's in our tests, it told rightly whether a magnet has a net moment or is an antiferromagnet in 40 of 65, gave a net moment to 25 of the 51 antiferromagnets, and gave moments to all 6 that have no magnetic order. Its competing phases and elements may have used any of our builds. Put on one zero, their energies agreed within 0.13 meV per atom in nine of ten, but about one magnetic run in fifty ended in another state."}, "notes": ["The moments are spins alone, and a site's is that within a sphere whose radius is about 0.4 of its atom's shortest bond.", "r²SCAN puts Eu's filled 4f levels too high, which narrows the gap of a compound of divalent Eu or closes it, and its volume can be 5% too small. It also binds trivalent Eu too weakly, by about 0.6 eV for each Eu atom beyond its usual error, in our test against measurement.", "r²SCAN can choose the wrong magnetic order in a metal."], "caution": "Some of these results are doubtful; see the notes after them.", "structure": {"cell": {"a": 4.273, "c": 9.82}, "sites": [["Eu", "2a", 0, 0, 0], ["Pd", "2a", 0, 0, 0.3541], ["Si", "2a", 0, 0, 0.6007], ["Si", "4b", 0, 0.5, 0.2392]], "relaxed_in": "r²SCAN", "starting_structure": "a calculated one from the Alexandria database"}, "values": {"magnetic_order": "antiferromagnetic", "kind_of_order_is_decided_in_this_method": false, "net_moment_μB_per_formula_unit": 0.0, "site_moments_μB": {"Eu": [6.74, -6.74]}, "list_of_orders": [{"order": "the ground state's order (spins opposed in all of the Eu–Eu pairs at 4.27 Å and half at 5.77 Å)", "energy_meV_per_magnetic_atom": -5.6}, {"order": "spins opposed in half of the Eu–Eu pairs at 4.27 Å and half at 5.77 Å", "energy_meV_per_magnetic_atom": -1.2}, {"order": "spins opposed in none of the Eu–Eu pairs at 4.27 Å and all at 5.77 Å", "energy_meV_per_magnetic_atom": -0.5}, {"order": "parallel spins", "energy_meV_per_magnetic_atom": 0}]}, "ground_state": {"method": "r²SCAN", "program": "dft", "energy_above_hull_meV_per_atom": 7}, "notes_on_the_results": {"notes": ["By their coarse meshes of k-points, the list's energies can be several meV off.", "The magnetic order is undecided, since the lowest states are too close to rank with confidence. One of them has a net moment of 6.8 μB per formula unit, and the values are for another. Spins are opposed in all of the Eu–Eu pairs at 4.27 Å and in half at 5.77 Å. The spins form alternating (110) layers, 3.0 Å apart.", "This is the lowest state found from four collinear starts. The list's distances and energies, per Eu, are from rougher runs with fewer k-points, on the structure relaxed from parallel spins. With the full k-points, and relaxed only where that promised a gain, this state lies 1.1 meV per Eu below parallel spins. Relaxing this order promised next to no gain, so its structure is the one to which the parallel start relaxed."]}}